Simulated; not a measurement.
{"formula": "Li3PS4", "space_group": "Pmn2_1", "property": "surface energy and band edges", "of": {"face": "(1 1 0)", "termination": "Li, with S at 0.18 Å, Li at 0.37 Å and S at 0.51 Å beneath it as cut"}, "method": {"name": "r²SCAN on a slab, with HSE06 for the band edges that are marked so", "program": "dft", "known_error": "In our tests on ten faces, ionisation energies were on average 0.4 eV off in HSE06 and 0.8 in r²SCAN, and up to 1.1 and 1.7 too low (MgO), and seven faces' affinities 0.3 and 0.4 eV off on average, and up to 0.9 and 1.2; the surface energy is untested."}, "notes": ["The cut breaks 9.6 Li–S (2.41 to 2.56 Å) bonds per nm², for the two new faces together.", "The slab is bare and stoichiometric. A learned potential (PET-OMat) chose its cut and starting positions, from which r²SCAN relaxed it, with its middle held. A reconstruction may have been missed.", "The remaining notes are on the crystal's structure and ground state.", "The gap in r²SCAN is typically 20 to 30% too narrow, by our tests."], "structure": {"cell": {"a": 7.732, "b": 6.578, "c": 6.188}, "sites": [["Li", "2a", 0, 0.1467, 0], ["Li", "4b", 0.2435, 0.3162, 0.4904], ["P", "2a", 0, 0.8181, 0.4898], ["S", "2a", 0, 0.1117, 0.6001], ["S", "2a", 0, 0.8096, 0.1583], ["S", "4b", 0.2177, 0.6727, 0.5993]], "relaxed_in": "r²SCAN", "starting_structure": "a calculated one from the Materials Cloud three-dimensional crystals database, as copied in the data set Massive Atomic Diversity", "slab": {"atoms": 64, "thickness_A": 20.0, "surface_cell": {"a": 6.19, "b": 10.15, "gamma": 90.0}}}, "values": {"surface_energy_J_per_m2": 0.25, "ionisation_energy_eV": 6.03, "electron_affinity_eV": 2.86, "ionisation_energy_hse06_eV": 6.5, "electron_affinity_hse06_eV": 2.57, "gap_at_face_eV": 3.17, "tensile_surface_stress_averaged_over_directions_N_per_m": 0.1, "outer_atoms_move_out_from_slab_middle_A": {"Li": -0.5}}, "ground_state": {"method": "r²SCAN", "program": "dft", "energy_above_hull_meV_per_atom": 0, "magnetic_order": "none"}, "run_times": {"this_property": ["The learned potential PET-OMat, first guess at the structure, which DFT may not use (16 atoms): 9 s on 4 vCPUs (AMD EPYC).", "The learned potential PET-OMat, screening and relaxations of candidate slabs, 3 runs (at most 128 atoms): from 52 s (1 face) to 7.4 min (13 faces) on 16 vCPUs (AMD EPYC), summing to 9.9 min.", "r²SCAN relaxation in a fixed cell, 8 runs (cell with vacuum): from 13 s (32 atoms, 9 k-points, 4 steps) to 25 s (48 atoms, 9 k-points, 4 steps) on 16 vCPUs (AMD EPYC), summing to 2.6 min.", "r²SCAN single point, 7 runs (cell with vacuum): from 13 s (48 atoms, 8 k-points) to 19 s (48 atoms, 16 k-points) on 16 vCPUs (AMD EPYC), summing to 1.8 min.", "r²SCAN single point, 8 runs: from 9 s (16 atoms, 48 k-points) to 28 s (48 atoms, 4 k-points, cell with vacuum) on 4 vCPUs (AMD EPYC), summing to 2.2 min.", "r²SCAN single point with band energies, 4 runs (cell with vacuum): from 24 s (64 atoms, 8 k-points, bands at 14 k-points) to 33 s (48 atoms, 16 k-points, bands at 16 k-points) on 16 vCPUs (AMD EPYC), summing to 2.0 min.", "r²SCAN single point with band energies, 2 runs (16 atoms, bands at 1 k-point): 10 s (36 k-points) and 11 s (3×3×3 k-mesh) on 4 vCPUs (AMD EPYC).", "HSE06 single point with band energies (16 atoms, 3×3×3 k-mesh, bands at 5 k-points): 11 s on 16 vCPUs (AMD EPYC).", "HSE06 single point, 4 runs (4 k-points, cell with vacuum): from 18 s (32 atoms) to 53 s (48 atoms) on 16 vCPUs (AMD EPYC), summing to 1.9 min.", "Together these used 5.1 vCPU-hours.", "These runs were for 4 cuts of its faces together."]}}